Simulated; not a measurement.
{"formula": "Ba3MnTi2O8", "space_group": "P-3m1", "property": "magnetocrystalline anisotropy and orbital moments", "method": {"name": "r²SCAN with spin–orbit coupling, in the projected form, by second variation", "program": "dft", "known_error": "On insulators with first-row d³ or high-spin d⁵ ions in our tests, it missed the measured anisotropy by up to 0.35 meV per magnetic atom. On eight of those in the DFT code, second variation missed by up to 0.13 meV, which was half of that crystal's measured value, and gave the wrong sign for one with a tiny anisotropy. r²SCAN has no unique form for spins that can tilt. On 60 random magnets with small cells, in the DFT code but with older PAW data and coarser k-meshes, the spin–orbit part in its multicollinear form, which we trust less, differed from the projected form's by a median of 21%, and had the other sign for 6. In the projected form, second variation came within 10% of self-consistent runs for 56 of the 58 of those that had both."}, "notes": ["These values belong to the calculated collinear order, which may well not be the real one, and another order would have others.", "The anisotropy is for 0 K, and includes the dipolar energy.", "The remaining notes are on the crystal's structure and ground state.", "In our tests on oxides of divalent Mn or Ni, the gap in r²SCAN with a U was mostly too narrow, by up to 1.8 eV.", "r²SCAN+U can choose the wrong magnetic order, or give one to a crystal that really has none."], "caution": "Some of these results are doubtful; see the notes after them.", "structure": {"cell": {"a": 5.853, "c": 7.489}, "sites": [["Ba", "1a", 0, 0, 0], ["Ba", "2d", "1/3", "2/3", 0.3501], ["Mn", "1b", 0, 0, 0.5], ["Ti", "2d", "1/3", "2/3", 0.784], ["O", "2d", "1/3", "2/3", 0.0214], ["O", "6i", 0.1683, 0.8317, 0.6849]], "relaxed_in": "r²SCAN+U (U = 1.7 eV on Mn and 1.4 eV on Ti)", "starting_structure": "a calculated one from the Alexandria database"}, "values": {"anisotropy_constant_MJ_per_m3": 0.0017, "anisotropy_energy_meV_per_magnetic_atom": 0.0023, "easy_axis": "c", "direction_is_clear_of_the_known_error": false, "spin_magnetisation_T": 0.26}, "ground_state": {"method": "r²SCAN+U", "program": "dft", "energy_above_hull_meV_per_atom": 25, "magnetic_order": "ferromagnetic", "kind_of_order_is_decided_in_this_method": false}, "notes_on_the_results": {"notes": ["Spin–orbit coupling is added to the collinear state by second variation. In r²SCAN the spin moments within atomic spheres are Mn 4.21, Ti 0.04 μB. This calculation leaves out the U, so its moments and gap differ from the ground state's. Without spin–orbit coupling, and on a rough k-mesh, the gap is about 2.8 eV.", "The easy axis comes out as c. Spins at right angles to it, along a, cost 0.0023 meV per magnetic atom more, so K = 0.0017 MJ/m³. K is less than semilocal functionals usually miss by in an insulator, so which direction is easier isn't settled.", "In meV per magnetic atom, the energy along a less that along c is made of +0.0154 from spin–orbit coupling in second variation and −0.0131 from the dipolar fields between the atoms (without a sample's shape). Half the change in each element's spin–orbit energy is Ba +0.0073, Mn +0.0158, Ti −0.0052, O −0.0022. That splits what two elements cause together equally between them, and would add up to the first part if second order were exact.", "Orbital moments projected on orthogonalised (Löwdin) atomic orbitals are all under 0.002 μB.", "The anisotropy field 2|K|/M would be 0.0159 T and the hardness 0.17, but no field, magnetic hardness or energy product is given as a value, since K's sign isn't settled.", "The dipolar part is summed over the spin density of the run without spin–orbit coupling. It leaves out each atom's field on itself, taking an atom to be all the points that lie nearest to it. With touching spheres as the atoms, it would be −0.0198 meV per magnetic atom, in place of −0.0131.", "In its projected form, r²SCAN sees the spin density only along the direction that is being tested, so a tilt of the spins away from that direction has no exchange field.", "The finest k-mesh has 384 points, with a smearing of 0.05 eV. The directions are compared by their free energies at that smearing. The PAW data and the cutoff, of 594 eV, are the defaults of the DFT code.", "The remaining notes are on the crystal's structure and ground state.", "The magnetic order is undecided, since the lowest states are too close to rank with confidence.", "The gap depends on the order: in r²SCAN+U and on the same k-points, another state, with opposed spins and no net moment, has a gap that is 0.05 eV wider."]}, "run_times": {"this_property": ["r²SCAN single point (14 atoms, 48 k-points, spin-polarised): 18 s on 4 vCPUs (Intel Xeon).", "NumPy and SciPy, dipolar sum over the spin density: 17 s on 4 vCPUs (Intel Xeon).", "r²SCAN single point with force-theorem magnetic anisotropy, continued from the converged state (14 atoms, 48 k-points, 384-point k-mesh for the non-self-consistent bands, spin-polarised): 2.2 min on 4 vCPUs (Intel Xeon).", "Together these used 11 vCPU-minutes."]}}